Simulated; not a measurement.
{"material": "amorphous Si₈₄H₈N₈ at 2.337 g/cm³", "nominal_atomic_percent": {"H": 8.0, "N": 8.0, "Si": 84.0}, "how_its_cells_were_made": "Learned potentials (NEPs) cooled 6 melts of about 106 atoms (starting temperature 2300 to 3200 K) at 5 to 28 K/ps, at the stated density. Of several coolings of each, the amorphous one of lowest energy was annealed by the learned potential PET-MAD. The amorphous ones were 4 from NEP89 and 2 from the NEP fitted to PBEsol. VASP, in r²SCAN+rVV10 without spin, then relaxed each glass's atoms at 0 K. Springs hindered gas molecules from forming while it was hot. The density is an input. So fast a quench leaves far more dangling bonds than a real film has, and the composition may really crystallise or unmix.", "cell": "Number 6 of 6. One cell's values scatter about the glass's.", "atoms_in_the_cell": {"H": 9, "N": 9, "Si": 91}, "structure": {"method": "A learned potential's quench, last relaxed in r²SCAN+rVV10 by our DFT code.", "cubic_cell_side_angstrom": 12.412, "positions_angstrom": {"H": [[1.63, 5.52, 10.19], [5.04, 5.57, 0.2], [2.62, 5.54, 7.55], [1.26, 6.5, 6.53], [2.22, 3.69, 11.64], [2.95, 11.16, 10.73], [1.32, 2.76, 8.88], [10.36, 6.33, 1.86], [4.46, 0.15, 11.92]], "N": [[9.87, 9.58, 5.76], [6.48, 10.78, 11.0], [2.66, 1.33, 10.6], [4.91, 5.7, 6.27], [10.58, 1.18, 8.81], [0.79, 0.17, 8.65], [10.81, 4.59, 4.4], [11.27, 7.05, 5.65], [4.87, 12.35, 9.35]], "Si": [[7.64, 5.78, 12.27], [8.31, 5.95, 6.08], [1.06, 0.56, 5.0], [0.08, 4.25, 4.04], [9.03, 11.68, 2.99], [3.7, 1.9, 3.42], [0.32, 7.68, 6.37], [8.39, 7.73, 11.27], [11.35, 0.22, 5.86], [1.17, 1.52, 9.69], [12.0, 4.49, 7.61], [10.31, 8.19, 4.77], [4.34, 8.96, 2.1], [0.48, 1.99, 3.12], [5.83, 8.04, 8.77], [7.39, 0.85, 3.83], [8.95, 9.7, 7.24], [3.76, 6.35, 0.28], [10.75, 10.16, 8.8], [7.32, 6.36, 2.14], [7.68, 0.97, 6.19], [6.37, 9.01, 10.88], [4.63, 11.22, 1.96], [5.12, 3.02, 0.11], [5.18, 0.01, 3.91], [11.9, 9.41, 3.41], [6.46, 11.42, 0.28], [11.97, 11.8, 12.13], [6.24, 4.7, 3.38], [12.01, 1.62, 11.42], [2.93, 2.4, 11.96], [11.64, 6.25, 9.32], [9.61, 9.33, 0.09], [10.16, 11.0, 10.91], [10.71, 2.34, 1.97], [4.44, 8.53, 12.22], [7.14, 11.28, 7.24], [4.02, 2.54, 7.22], [1.34, 4.4, 5.93], [10.61, 5.45, 5.93], [2.95, 5.69, 2.33], [6.85, 1.36, 0.03], [6.52, 11.83, 9.56], [2.37, 11.04, 5.59], [5.94, 4.64, 10.96], [1.43, 8.96, 4.72], [8.34, 7.19, 4.1], [4.01, 5.0, 7.62], [10.4, 10.85, 4.7], [11.06, 12.41, 1.88], [3.74, 12.4, 10.64], [4.06, 0.26, 7.84], [6.3, 4.79, 5.7], [10.43, 2.8, 8.07], [4.43, 3.81, 2.31], [2.48, 8.84, 10.94], [2.01, 11.55, 7.93], [4.73, 7.35, 5.59], [3.2, 7.65, 3.73], [4.87, 11.2, 6.11], [11.55, 12.29, 8.14], [1.13, 10.09, 0.08], [0.54, 11.61, 3.11], [2.18, 1.44, 1.61], [2.53, 2.45, 5.42], [9.84, 3.19, 4.04], [6.31, 2.76, 6.89], [12.26, 3.46, 0.46], [8.95, 4.2, 9.35], [2.26, 9.37, 8.69], [2.63, 6.5, 10.72], [11.76, 8.89, 1.11], [6.85, 3.29, 9.17], [9.79, 1.93, 6.0], [6.53, 8.51, 2.57], [9.28, 6.59, 9.32], [7.97, 10.12, 1.58], [0.77, 5.05, 1.98], [7.95, 7.61, 7.7], [4.69, 6.09, 9.59], [9.89, 0.95, 10.42], [0.04, 8.44, 8.56], [6.64, 8.66, 4.9], [9.26, 4.27, 11.67], [8.63, 2.63, 0.86], [11.63, 6.57, 1.09], [7.79, 3.06, 3.0], [7.59, 1.36, 10.24], [2.33, 11.48, 1.56], [11.37, 5.27, 11.57], [4.21, 8.95, 7.28]]}}, "density": {"method": "It's an input.", "g_per_cm3": 2.34}, "pressure": {"method": "The static pressure at that density, in r²SCAN+rVV10 by our DFT code.", "known_error": "It was within 1.5 GPa of VASP's in 19 films. It depends on the quench, and isn't a prediction of a deposited film's stress.", "gpa": 0.0}, "thermal_conductivity": {"method": "Calculated by the harmonic theory of Allen and Feldman, in r²SCAN+rVV10 without spin, by our plane-wave PAW DFT code. That relaxed the cell's atoms again at its volume, to 0.003 eV/Å, and found its force constants by perturbation theory, at 500 eV and the k-point (¼, ¼, ¼). They were interpolated to 4×4×4 wavevectors. The long-ranged forces of the Born charges are left out in this cell, where the filled and empty levels at that k-point, which may be a defect's, lie within 0.5 eV, and the levels there are smeared by 0.05 eV. A mode's diffusivity sums its couplings to the others by the heat flux, and we gave that sum's delta function a Gaussian's standard deviation of 1.1 meV, which is four spacings of the lower half of the modes. The modes have Bose–Einstein statistics, and the structure is frozen at every temperature. Anharmonicity, the long free paths of sound waves, any electrons' heat and a film's interfaces are left out.", "known_error": "It failed its check, and can read far too low. For 17 films of silicon nitride, silicon and carbon at room temperature, it gave a median 0.7 of the measured value, and 0.4 to 1.0 for eight in ten. It told them apart no better than one constant does. Hydrogenated silicon came out at a third of the measured value, and a bulk diamond-like carbon at under a tenth. Three carbon films read 0.8 to 1.5 at room temperature, and 0.4 to 0.9 at 100 K.", "cautions": ["Some of these results are doubtful; see the notes after them."], "at_300_k_w_per_m_k": 0.759, "along_x_y_and_z_at_300_k_w_per_m_k": [0.719, 0.785, 0.771], "by_temperature_w_per_m_k": {"100 K": 0.453, "150 K": 0.597, "200 K": 0.679, "250 K": 0.728, "300 K": 0.759, "400 K": 0.792, "500 K": 0.809, "600 K": 0.819}, "notes_on_the_results": {"cautions": ["In this cell, halving or doubling the Gaussian changes the value at 300 K by 10%.", "In this cell, halving or doubling the Gaussian changes the value at 100 K by 17%."]}}, "run_times": ["r²SCAN+rVV10 relaxation, perturbation theory and Allen–Feldman sums in our DFT code (109 atoms): 1,861 s on 16 vCPUs (AMD EPYC)."]}